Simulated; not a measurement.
{"formula": "Y2Fe5Ni3B2", "space_group": "P6mm", "property": "orbital make-up of the electronic states", "method": {"name": "r²SCAN, with Löwdin's projections of the states", "program": "our DFT code", "known_error": "In our tests on 61 crystals, our DFT code and VASP agreed within 0.05 eV on a centre and 1 point on a share nine times in ten, but another choice of orbitals often changes a share by 10 to 60% of itself, and typically moves a centre by 0.1 eV, or by 0.3 for an early metal's d and 0.7 for a metal's p."}, "notes": ["Our DFT code projects the states on free atoms' orbitals, made orthogonal by Löwdin's method, and our own script averages over energy, so counts and shares are approximate.", "A shell's centre is the mean energy of the middle 80% of its filled states, over all its element's atoms, and its marks are the means around their 10% and 90% points. Its count includes its share of the bonds, so a formally empty shell has one too.", "Energies are from the Fermi level, and states are counted down to −12 eV, or −17 for Y 4d and B 2p. A shell may have gaps between its marks, so its centre is a mean and needn't be a level. Weight in a distant band can pull a mark far out, and the centre too.", "Densities of states are of both spins, and are converged to about 5%, except beside narrow peaks and in dips. Those at the Fermi level are averaged over about 0.1 eV, so beside a steep edge they take in its tail.", "The rest of the states lies in shells that aren't named, such as most elements' outer s, or in no orbital, as between the atoms. Most metals' empty p shells aren't projected on, so their neighbours' counts and shares take in part of that weight.", "The d shell of Y is wide enough to take in part of the neighbours' states, so its weight in the filled states and at the Fermi level can be too high.", "The remaining notes are on the crystal's structure and ground state.", "r²SCAN puts the magnetic metals Cr, Fe and Co too low in energy beside many of their compounds, so one that has been made can seem unstable, most of all where that element is among its competing phases.", "r²SCAN can give a metal moments that are too large, or that the real one lacks, and can choose the wrong order."], "values": {"filled_shells": {"Y 4d": {"electrons_per_atom": 2.2, "centre_eV": -2.69, "lower_mark_eV": -6.0, "upper_mark_eV": -0.7}, "Fe 3d": {"electrons_per_atom": 6.7, "centre_eV": -2.69, "lower_mark_eV": -4.5, "upper_mark_eV": -0.9}, "Ni 3d": {"electrons_per_atom": 8.8, "centre_eV": -2.48, "lower_mark_eV": -4.2, "upper_mark_eV": -1.2}, "B 2p": {"electrons_per_atom": 2.8, "centre_eV": -3.9, "lower_mark_eV": -6.2, "upper_mark_eV": -0.9}}, "states_at_the_fermi_level_per_eV_per_atom": 0.39, "mean_states_per_eV_per_atom_in_ranges_from_the_fermi_level": {"−1.5 to 0 eV": 0.86, "−0.3 to 0 eV": 0.37, "0 to 0.3 eV": 0.44, "0 to 1.5 eV": 0.7}, "shares_at_the_fermi_level_percent": {"Fe 3d": 38, "Ni 3d": 22, "Y 4d": 14, "B 2p": 8, "the rest": 19}, "states_at_the_fermi_level_per_eV_per_atom_of_its_element": {"Y 4d": 0.32, "Fe 3d": 0.35, "Ni 3d": 0.34, "B 2p": 0.19}}, "structure": {"cell": {"a": 5.084, "c": 6.912}, "sites": [["Y", "1a", 0, 0, 0], ["Y", "1a", 0, 0, 0.4998], ["Fe", "2b", "1/3", "2/3", 0.0183], ["Fe", "3c", 0.5, 0, 0.7275], ["Ni", "3c", 0.5, 0, 0.3056], ["B", "2b", "1/3", "2/3", 0.5125]], "relaxed_in": "r²SCAN", "starting_structure": "a calculated one, made by putting other elements into a structure from the Materials Project or the Crystallography Open Database and relaxing it with the learned potential PET-OMat"}, "ground_state": {"method": "r²SCAN", "program": "our DFT code", "energy_above_hull_meV_per_atom": 21, "magnetic_order": "antiferromagnetic"}, "notes_on_the_results": {"notes": ["Within 1.5 eV of the Fermi level the density of states, per eV and atom and averaged over about 0.1 eV, is highest (1.49) at the lower end of that range. Within 1.5 eV of the Fermi level it is lowest (0.32) at −0.15 eV."]}, "run_times": {"this_property": ["Our DFT code, r²SCAN single point with density of states (24 atoms, 192 k-points, 1,125-point k-mesh for the density of states, spin-polarised): 93 s on 16 vCPUs (AMD EPYC)."]}}